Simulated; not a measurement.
{"formula": "VIrGe", "space_group": "F-43m", "property": "large polarons", "method": {"name": "r²SCAN, by Fröhlich's model and Feynman's solution of it, from the band masses, the Born charges and the vibrations at Γ", "program": "dft", "known_error": "In our tests on six simple semiconductors and halides, the electrons' coupling lay within 20% of the value that follows from measurements in five (listed by Devreese, arXiv:cond-mat/0004497) and was half of it in CuCl (whose measured phonon we took from memory), and holes, edges of d or f bands and compounds of Pb, Bi or Po weren't tested."}, "notes": ["Spin–orbit coupling is left out. Where an edge is made of the levels of Ir, other than s levels, it can change that carrier's mass severalfold, and the other values change with the mass.", "Masses are in electron masses, at the polar phonons' energy from each band edge, and α is the Fröhlich coupling. The model leaves out short-range forces, which can trap a carrier whatever its α.", "The remaining notes are on the crystal's structure and ground state.", "In an intermetallic compound, boride, carbide or silicide of a transition metal, the gap in r²SCAN can be too wide as well as too narrow."], "caution": "Some of these results are doubtful; see the notes after them.", "structure": {"cell": {"a": 5.797}, "sites": [["V", "4a", 0, 0, 0], ["Ir", "4c", 0.25, 0.25, 0.25], ["Ge", "4b", 0.5, 0.5, 0.5]], "relaxed_in": "r²SCAN", "starting_structure": "a calculated one from the Alexandria database"}, "values": {"electron_frohlich_coupling": 0.178, "electron_polaron_binding_meV": 6.4, "electron_polaron_mass_m_e": 0.45, "hole_frohlich_coupling": 0.249, "hole_polaron_binding_meV": 9.0, "hole_polaron_mass_m_e": 0.95, "mean_longitudinal_polar_phonon_meV": 36}, "ground_state": {"method": "r²SCAN", "program": "dft", "energy_above_hull_meV_per_atom": 0, "magnetic_order": "none"}, "notes_on_the_results": {"notes": ["ε∞ is 25.39 and ε₀ is 38.9, and 1/ε∞ − 1/ε₀, as a mean over directions, is 0.0137. The longitudinal polar modes that screen most lie at about 36 meV.", "Electrons, at X: the conductivity mass is 0.43, and α uses ⟨√m⟩² = 0.45. Summed over the polar modes, α is 0.18, and with a mean phonon of 36 meV the length √(ħ/2mω) is 15.3 Å. The polaron is bound by 6.4 meV, and its mass is 0.45.", "Holes, at L: the conductivity mass is 0.91, and α uses ⟨√m⟩² = 0.88, over 2 bands. Summed over the polar modes, α is 0.25, and with a mean phonon of 36 meV the length √(ħ/2mω) is 11.0 Å. The polaron is bound by 9.0 meV, and its mass is 0.95. Another valley at W, 0.09 eV further from the gap, is left out.", "With so narrow a calculated gap, ε∞ and a light band's mass can be far off, and the polarons' values with them."]}, "run_times": {"this_property": ["r²SCAN DFPT Γ-point phonons, permittivity and Born charges with their ground state (3 atoms, 432 k-points, further k-points of its own for the field's response): 16 s on 4 vCPUs (AMD EPYC).", "r²SCAN single point with band energies, 5 runs (3 atoms, 432 k-points): from 4 s (bands at 13 k-points) to 6 s (bands at 35 k-points) on 4 vCPUs (AMD EPYC), summing to 26 s.", "Together these used 2.8 vCPU-minutes."]}}